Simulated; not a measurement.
{"material": "RhB", "structure_type": "space group P6_3/mmc", "space_group": "P6_3/mmc (194)", "method": "Plane-wave PAW DFT, on a perfect, fully ordered crystal. r²SCAN, PBEsol and RPBE each relaxed it at 0 K within its space group, and searched its primitive cell for a lower electronic or magnetic state. Each keeps its own lattice. The main method is r²SCAN, whose lattice and moments any further method takes, with no such search. Spin–orbit coupling is left out unless it's named. The linearised Boltzmann equation was solved with harmonic phonons and their couplings from density-functional perturbation theory. It leaves out thermal expansion, anharmonicity, defects, and scattering by other electrons or by spins. A mean resistivity is that of the mean conductivity. A mean free path is the Fermi surface's ρλ over the resistivity, unless it's weighted by the current.", "lab_check": "This method missed its lab check. At room temperature the main method differed from the measured phonon-limited resistivities of 10 compounds by a factor of 1.6 on average (7 too low). Studies of one compound can differ by 70%. It differed from 16 less certain values, most of which include defects' resistance, by a factor of 1.9 on average (15 too low).", "conventional_cell_by_method": {"r²SCAN": {"a_A": 3.3615, "c_A": 4.1271}, "PBEsol": {"a_A": 3.3562, "c_A": 4.085}, "RPBE": {"a_A": 3.3929, "c_A": 4.1726}}, "primitive_cell_in_r²SCAN": {"vectors_A": [[3.3615, 0.0, 0.0], [-1.6808, 2.9112, 0.0], [0.0, 0.0, 4.1271]], "fractional_sites": [["Rh", 0.3333, 0.6667, 0.25], ["Rh", 0.6667, 0.3333, 0.75], ["B", 0.0, 0.0, 0.0], ["B", 0.0, 0.0, 0.5]]}, "by_method": {"r²SCAN": {"resistivity_uohm_cm": {"295 K": {"along a": 8.57, "along c": 5.63, "mean": 7.3}, "373 K": {"along a": 11.5, "along c": 7.47, "mean": 9.75}, "673 K": {"along a": 22.6, "along c": 14.4, "mean": 19.0}}, "at_295_K": {"mean_free_path_nm": {"along a": 26.5, "along c": 23.4}, "current_weighted_mean_free_path_nm": {"along a": 28.0, "along c": 24.3}}, "on_the_0_K_Fermi_surface": {"electron_phonon_coupling": 0.161, "transport_coupling": {"along a": 0.18, "along c": 0.155}, "log_mean_phonon_meV": 24.4, "squared_plasma_energy_eV2": {"along a": 20.9, "along c": 28.0}}}, "PBEsol": {"resistivity_uohm_cm": {"295 K": {"along a": 8.61, "along c": 5.55, "mean": 7.28}, "373 K": {"along a": 11.5, "along c": 7.31, "mean": 9.67}, "673 K": {"along a": 22.4, "along c": 14.0, "mean": 18.6}}, "at_295_K": {"mean_free_path_nm": {"along a": 25.7, "along c": 22.7}, "current_weighted_mean_free_path_nm": {"along a": 26.9, "along c": 23.3}}, "on_the_0_K_Fermi_surface": {"electron_phonon_coupling": 0.162, "transport_coupling": {"along a": 0.179, "along c": 0.153}, "log_mean_phonon_meV": 24.1, "squared_plasma_energy_eV2": {"along a": 20.6, "along c": 28.2}}}, "RPBE": {"resistivity_uohm_cm": {"295 K": {"along a": 9.53, "along c": 6.37, "mean": 8.18}, "373 K": {"along a": 12.7, "along c": 8.41, "mean": 10.9}, "673 K": {"along a": 24.8, "along c": 16.2, "mean": 21.1}}, "at_295_K": {"mean_free_path_nm": {"along a": 23.8, "along c": 21.2}, "current_weighted_mean_free_path_nm": {"along a": 25.1, "along c": 22.0}}, "on_the_0_K_Fermi_surface": {"electron_phonon_coupling": 0.163, "transport_coupling": {"along a": 0.183, "along c": 0.156}, "log_mean_phonon_meV": 22.9, "squared_plasma_energy_eV2": {"along a": 19.3, "along c": 25.3}}}, "r²SCAN with spin–orbit coupling": {"resistivity_uohm_cm": {"295 K": {"along a": 8.61, "along c": 5.76, "mean": 7.39}, "373 K": {"along a": 11.6, "along c": 7.62, "mean": 9.86}, "673 K": {"along a": 22.7, "along c": 14.7, "mean": 19.2}}, "at_295_K": {"mean_free_path_nm": {"along a": 26.3, "along c": 23.1}, "current_weighted_mean_free_path_nm": {"along a": 27.7, "along c": 24.0}}, "on_the_0_K_Fermi_surface": {"electron_phonon_coupling": 0.161, "transport_coupling": {"along a": 0.181, "along c": 0.156}, "log_mean_phonon_meV": 24.4, "squared_plasma_energy_eV2": {"along a": 20.8, "along c": 27.5}}}}, "mean_resistivity_at_295_K": {"range_across_methods_as_percent_of_their_mean": 12.0, "over_copper's_in_the_same_functional": {"r²SCAN": 4.4, "PBEsol": 4.49, "RPBE": 4.38, "r²SCAN with spin–orbit coupling": 4.46}}, "convergence_in_r²SCAN_at_295_K": {"meshes": {"electrons": [20, 20, 16], "phonons": [5, 5, 4], "scattering": [20, 20, 16]}, "compared_with": "only a scattering mesh of half the divisions", "largest_change_of_the_resistivity_along_an_axis_percent": -0.3}, "run_times": ["r²SCAN relaxation of the crystal, with a search for lower electronic states, in the DFT code (4 atoms): 23 s on 32 vCPUs (AMD EPYC).", "PBEsol relaxation of the crystal, with a search for lower electronic states, in the DFT code (4 atoms): 17 s on 32 vCPUs (AMD EPYC).", "RPBE relaxation of the crystal, with a search for lower electronic states, in the DFT code (4 atoms): 23 s on 32 vCPUs (AMD EPYC).", "r²SCAN phonons and phonon-limited resistivity, in the DFT code, 2 runs (4 atoms): 301 to 561 s each on 32 vCPUs (AMD EPYC, AMD EPYC 9755).", "PBEsol phonons and phonon-limited resistivity, in the DFT code (4 atoms): 203 s on 32 vCPUs (AMD EPYC).", "RPBE phonons and phonon-limited resistivity, in the DFT code, 2 runs (4 atoms): 209 to 277 s each on 32 vCPUs (AMD EPYC).", "r²SCAN with spin–orbit coupling phonons and phonon-limited resistivity, in the DFT code, 2 runs (4 atoms): 1,855 to 2,147 s each on 32 vCPUs (Intel Xeon).", "PBEsol phonons and phonon-limited resistivity, in the DFT code (4 atoms): 64 s on one H100."]}